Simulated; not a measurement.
{"material": "amorphous Y₃₉Ta₃₆Ti₂₅ oxide", "nominal_atomic_percent": {"O": 66.5, "Ta": 12.06, "Ti": 8.38, "Y": 13.07}, "how_its_cells_were_made": "The learned potential PET-MAD-S 1.6 cooled 6 melts of about 100 atoms (starting temperature 4000 to 4500 K) at 88 to 290 K/ps, with its pressure corrected to DFT's, to 45% of their starting temperature, and then to 300 K in a few ps. VASP, in r²SCAN+rVV10 without spin, then relaxed each glass's atoms and volume at 0 K. Springs kept the hot anions from pairing. So fast a quench leaves more disorder than a real glass has, and the composition may really crystallise or unmix.", "cell": "Number 4 of 6. One cell's values scatter about the glass's.", "atoms_in_the_cell": {"O": 64, "Ta": 12, "Ti": 8, "Y": 12}, "structure": {"method": "A learned potential's quench, last relaxed in r²SCAN+rVV10 by our DFT code.", "cubic_cell_side_angstrom": 10.823, "positions_angstrom": {"O": [[4.2, 8.2, 7.96], [7.76, 6.21, 5.57], [5.34, 8.66, 4.77], [5.77, 0.03, 6.72], [5.77, 3.21, 9.61], [7.48, 0.33, 8.56], [3.94, 2.33, 7.4], [2.55, 1.17, 1.76], [5.84, 3.0, 5.63], [1.08, 7.24, 7.97], [7.0, 0.87, 0.59], [9.46, 0.5, 4.83], [3.54, 3.62, 0.15], [1.92, 6.92, 2.82], [4.61, 2.11, 3.01], [2.29, 1.24, 4.78], [5.05, 5.18, 7.23], [3.3, 10.09, 6.15], [8.12, 8.86, 5.07], [8.91, 4.29, 0.76], [0.17, 2.39, 6.46], [8.45, 9.6, 10.7], [8.21, 2.21, 6.81], [10.22, 1.57, 8.9], [5.99, 4.99, 4.03], [2.05, 4.79, 7.44], [6.8, 7.34, 2.85], [2.15, 1.98, 9.34], [6.35, 3.34, 1.47], [10.51, 2.29, 0.99], [6.8, 5.83, 10.66], [9.84, 6.6, 0.03], [1.58, 9.7, 8.37], [8.18, 6.6, 8.4], [4.44, 6.09, 1.63], [6.68, 8.4, 7.23], [2.58, 4.12, 2.46], [9.45, 9.25, 7.44], [0.25, 5.02, 2.37], [3.68, 6.21, 4.64], [0.75, 5.32, 5.09], [5.61, 9.54, 2.18], [3.16, 3.74, 4.84], [1.26, 8.51, 5.23], [8.46, 9.61, 2.54], [3.88, 6.03, 9.76], [0.32, 8.7, 1.76], [10.1, 4.75, 7.77], [0.49, 2.67, 3.55], [0.56, 0.14, 0.25], [6.81, 0.43, 4.27], [10.2, 7.27, 6.17], [0.36, 3.97, 10.03], [2.81, 9.16, 0.52], [2.96, 9.58, 3.15], [1.67, 6.44, 0.26], [8.49, 4.37, 3.45], [0.66, 10.6, 3.41], [8.43, 3.68, 9.24], [4.99, 0.39, 9.77], [6.18, 8.49, 10.21], [9.42, 7.0, 2.75], [0.71, 10.68, 6.14], [8.67, 1.97, 2.7]], "Ta": [[9.87, 3.41, 2.38], [2.13, 5.37, 3.89], [7.11, 4.02, 10.75], [4.81, 4.55, 5.49], [8.39, 7.5, 6.82], [4.97, 9.22, 6.54], [2.81, 2.35, 3.27], [1.69, 10.16, 1.56], [6.83, 9.56, 3.56], [0.48, 8.89, 7.06], [6.7, 10.37, 10.04], [0.23, 6.75, 1.55]], "Ti": [[0.59, 1.94, 10.18], [9.62, 2.84, 7.66], [2.13, 10.05, 4.67], [9.78, 4.94, 9.79], [7.61, 5.97, 3.8], [3.26, 5.36, 0.62], [0.14, 1.34, 4.9], [0.65, 5.66, 6.93]], "Y": [[4.8, 1.82, 0.61], [7.86, 7.73, 0.81], [5.83, 6.82, 8.81], [2.58, 7.94, 9.49], [10.05, 8.83, 3.91], [2.26, 0.99, 7.38], [6.77, 2.65, 3.61], [6.03, 2.01, 7.73], [3.48, 3.92, 8.77], [8.07, 10.76, 6.42], [9.14, 0.39, 1.16], [4.3, 7.79, 2.88]]}}, "density": {"method": "The volume that VASP's r²SCAN+rVV10 gave after the learned potential's quench.", "known_error": "It was 4% from the measured density (root mean square) in 45 oxide glasses and dense films.", "g_per_cm3": 6.08}, "thermal_conductivity": {"method": "Calculated by the harmonic theory of Allen and Feldman, in r²SCAN+rVV10 without spin, by our plane-wave PAW DFT code. That relaxed the cell's atoms again at its volume, to 0.003 eV/Å, and found its force constants by perturbation theory, at 500 eV and Γ. They were interpolated to 4×4×4 wavevectors, with the long-ranged forces of the Born charges. A mode's diffusivity sums its couplings to the others by the heat flux, and we gave that sum's delta function a Gaussian's standard deviation of 1.1 meV, which is four spacings of the lower half of the modes. The modes have Bose–Einstein statistics, and the structure is frozen at every temperature. Anharmonicity, the long free paths of sound waves, any electrons' heat and a film's interfaces are left out.", "known_error": "It usually reads low, and it failed its check on films. For about 55 bulk oxide glasses at room temperature, it gave a median 0.8 of the measured value, and 0.65 to 1.1 for eight in ten. About a quarter of those were measured as diffusivities, which we multiplied by our own heat capacities. For 19 oxide and nitride films the median was 0.8 too, but that range was 0.5 to 1.6, and it predicted the changes between one laboratory's films no better than assuming none. In–Zn and In–Ga–Zn oxides read 0.45 to 0.75, and no oxide of Hf or Zr could be checked. Other temperatures are nearly unchecked, and the cold values can be much lower still, as Si₃N₄'s was at 100 K.", "at_300_k_w_per_m_k": 0.82, "along_x_y_and_z_at_300_k_w_per_m_k": [0.828, 0.808, 0.823], "by_temperature_w_per_m_k": {"100 K": 0.418, "150 K": 0.571, "200 K": 0.682, "250 K": 0.762, "300 K": 0.82, "400 K": 0.893, "500 K": 0.934, "600 K": 0.96}}, "dielectric_response": {"method": "Perturbation theory in r²SCAN+rVV10 by our DFT code, on a shifted 2×2×2 mesh, with the ions' part from the harmonic modes at Γ. One soft mode can dominate that part in a cell.", "known_error": "These weren't themselves checked against measurements. In 356 oxide cells both constants were a median 2% above those of a method in VASP, whose static constant erred by about 25% against measured oxides. That one was 1.6 to 1.8 times too high for five of nine films with much La or Zr, and only 0.4 to 0.6 of the four highest measured constants, those of Nb₂O₅, SrTa₂O₆, LaLuO₃ and a bismuth borate.", "electronic_dielectric_constant": 4.26, "static_dielectric_constant": 23.4, "mean_born_charges_e": {"O": -2.4, "Ta": 5.68, "Ti": 4.57, "Y": 4.06}}, "notes_on_the_results": {"remarks": ["1 of the 6 melts showed Bragg peaks at first, and ended amorphous only when cooled again, faster."]}, "run_times": ["r²SCAN+rVV10 relaxation, perturbation theory with a field and Allen–Feldman sums in our DFT code (96 atoms): 570 s on 16 vCPUs (AMD EPYC)."]}